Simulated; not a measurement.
{"formula": "Ca3MgTe4", "space_group": "P4/mmm", "property": "electric field gradients and quadrupole couplings", "method": {"name": "r²SCAN+rVV10", "program": "dft", "known_error": "In our tests on 74 crystals, 83 quadrupole couplings of various elements lay typically 10% from the measured ones, and within 25% four times in five, though small ones can be far off."}, "notes": ["The gradients are for atoms at rest. Vzz is the tensor's principal value of largest size. A coupling is the size of eQVzz/h, for the isotope's tabulated quadrupole moment Q (Stone, IAEA, INDC(NDS)-0833, 2021). A site's number counts its element's sites in the structure's order.", "Spin–orbit coupling is left out, which can move the gradients at and beside Te. In our tests it moved some heavy elements' by next to nothing, and Bi's in Bi₂Se₃ by over half.", "The remaining notes are on the crystal's structure and ground state.", "The gap in r²SCAN+rVV10 is typically 20 to 30% too narrow, by our tests.", "With spin–orbit coupling a gap in r²SCAN+rVV10 is usually too narrow, so it needn't be nearer the real one than the gap without."], "structure": {"cell": {"a": 4.432, "c": 12.46}, "sites": [["Ca", "1a", 0, 0, 0], ["Ca", "2h", 0.5, 0.5, 0.2533], ["Mg", "1b", 0, 0, 0.5], ["Te", "1c", 0.5, 0.5, 0], ["Te", "1d", 0.5, 0.5, 0.5], ["Te", "2g", 0, 0, 0.259]], "relaxed_in": "r²SCAN+rVV10", "starting_structure": "a calculated one from the Alexandria database"}, "values": {"sites": {"Ca1": {"Vzz_1e21_V_per_m2": 0.92, "asymmetry": 0.0, "isotope": "43Ca", "quadrupole_coupling_size_MHz": 0.903, "highest_NQR_line_MHz": 0.193}, "Ca2": {"Vzz_1e21_V_per_m2": -0.189, "asymmetry": 0.0, "isotope": "43Ca", "quadrupole_coupling_size_MHz": 0.186, "highest_NQR_line_MHz": 0.04}, "Mg": {"Vzz_1e21_V_per_m2": -0.52, "asymmetry": 0.0, "Vzz_axis": "along c (towards a neighbouring Te)", "isotope": "25Mg", "quadrupole_coupling_size_MHz": 2.48, "highest_NQR_line_MHz": 0.744}, "Te1": {"Vzz_1e21_V_per_m2": -0.44, "asymmetry": 0.0}, "Te2": {"Vzz_1e21_V_per_m2": -16.7, "asymmetry": 0.0}, "Te3": {"Vzz_1e21_V_per_m2": 9.43, "asymmetry": 0.0}}}, "ground_state": {"method": "r²SCAN+rVV10", "program": "dft", "energy_above_hull_meV_per_atom": 36, "magnetic_order": "none"}, "run_times": {"this_property": ["r²SCAN+rVV10 single point with electric field gradients (8 atoms, 144 k-points): 14 s on 4 vCPUs (AMD EPYC)."]}}